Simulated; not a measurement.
{"formula": "Ti2CrIr", "space_group": "P4/mmm", "property": "relaxed structure and formation energy", "method": {"name": "r²SCAN", "program": "dft", "known_error": "On magnetic metals in our tests, it missed measured formation enthalpies by 0.08 eV per atom and volumes by 2% on average. Its competing phases and elements may have used any of our builds. Put on one zero, their energies agreed within 0.13 meV per atom in nine of ten, but about one magnetic run in fifty ended in another state."}, "notes": ["A learned potential took the relaxation's first steps, and DFT finished it. No distortion of lower symmetry was looked for, except any that an order of spins or orbitals brings, so the crystal may be unstable against one.", "The values with spin–orbit coupling rest on a further run, with no atom moved and the spins started along c. All the others leave it out.", "The hull is built from a list of measured and predicted phases of these elements, in the same method. Most of those were relaxed by a learned potential and then loosely by DFT, which in a few left the potential's cell as it was.", "In our tests the cohesive energies of 22 transition metals missed by 0.4 eV per atom on average, and a compound carries its elements' errors in proportion.", "The states at the Fermi level are averaged over about 0.1 eV.", "The formation energy is relative to ω-Ti (lower in r²SCAN than its usual form), antiferromagnetic bcc Cr and fcc Ir.", "r²SCAN puts the magnetic metals Cr, Fe and Co too low in energy beside many of their compounds, so one that has been made can seem unstable, most of all where that element is among its competing phases. In our tests, the formation energies of CoSb, Co₂P, Zr₂Co, HfCo₂, FeGe, FeSi and Cr₃Si lay about 0.1 to 0.2 eV per atom above measured ones, but those of Pt's alloys with Cr or Fe (CrPt₃, FePt, FePt₃ and Fe₃Pt) lay about as far below.", "r²SCAN can give a metal moments that are too large, or that the real one lacks, and can choose the wrong order."], "values": {"formation_energy_eV_per_atom": -0.567, "energy_above_hull_meV_per_atom": 18, "cohesive_energy_eV_per_atom": 5.56, "band_gap_eV": 0.0, "states_at_fermi_level_per_eV_per_atom": 0.49, "unenhanced_sommerfeld_coefficient_mJ_per_K2_per_mol_of_atoms": 1.15, "density_g_per_cm3": 9.77, "volume_Å3_per_atom": 14.45, "magnetic_order": "ferromagnetic", "kind_of_order_is_decided_in_this_method": true, "net_moment_μB_per_formula_unit": 0.88, "formation_energy_with_spin_orbit_eV_per_atom": -0.568, "band_gap_with_spin_orbit_eV": 0.0, "states_at_fermi_level_with_spin_orbit_per_eV_per_atom": 0.5, "dimensions_of_bonding": 3, "is_polar": false, "nearest_neighbours_Å": {"Ti–Cr": 2.66, "Ti–Ir": 2.66}, "neighbours": {"Ti": "4 Cr at 2.66 Å, 4 Ir at 2.66 Å and 6 Ti (2 at 3.03 and 4 at 3.09 Å)", "Cr": "8 Ti at 2.66 Å, 2 Cr at 3.03 Å and 4 Ir at 3.09 Å", "Ir": "8 Ti at 2.66 Å, 2 Ir at 3.03 Å and 4 Cr at 3.09 Å"}, "lowest_mixture_of_other_formulas": [{"formula": "Ti2Ir", "space_group": "I4/mmm", "share_of_atoms": 0.75, "formation_energy_eV_per_atom": -0.781, "structure_is_by_analogy": true}, {"formula": "Cr", "share_of_atoms": 0.25}], "energy_above_that_mixture_meV_per_atom": 18}, "structure": {"cell": {"a": 4.369, "c": 3.028}, "sites": [["Ti", "2e", 0, 0.5, 0.5], ["Cr", "1a", 0, 0, 0], ["Ir", "1c", 0.5, 0.5, 0]], "relaxed_in": "r²SCAN", "before_relaxation": {"source": "a calculated one from the Open Quantum Materials Database", "space_group": "P4/mmm", "cell": {"a": 4.339, "c": 3.037}, "sites": [["Ti", "2e", 0, 0.5, 0.5], ["Cr", "1a", 0, 0, 0], ["Ir", "1c", 0.5, 0.5, 0]]}}, "notes_on_the_results": {"notes": ["Another structure of this formula, one from the Materials Project in space group Fm-3m, lies 11 meV per atom below the crystal. That structure has a formation energy of −0.578 eV per atom and 14.5 Å³ per atom, and is listed with 4 atoms in its primitive cell. On its own mesh of k-points, that structure's gap is zero in r²SCAN."]}, "run_times": {"relaxation_and_ground_state": ["The learned potential PET-OMat, first guess at the structure, which DFT may not use (4 atoms): 11 s on 4 vCPUs (Intel Xeon).", "r²SCAN single point, 4 runs (4 atoms, spin-polarised): from 10 s (144 k-points) to 18 s (512 k-points, light settings) on 4 vCPUs (Intel Xeon), summing to 59 s.", "r²SCAN relaxation (4 atoms, 648 k-points, spin-polarised, 5 steps): 18 s on 4 vCPUs (Intel Xeon).", "r²SCAN relaxation, 6 runs (spin-polarised): from 10 s (8 atoms, 7×7×7 k-mesh, 5 steps) to 66 s (16 atoms, 352 k-points, 4 steps) on 16 vCPUs (Intel Xeon), summing to 2.9 min.", "r²SCAN single point, 14 runs (light settings): from 6 s (4 atoms, 512 k-points) to 41 s (16 atoms, 128 k-points, spin-polarised) on 4 vCPUs (Intel Xeon), summing to 5.4 min.", "r²SCAN single point, 2 runs (spin-polarised): 29 s (8 atoms, 704 k-points) and 35 s (16 atoms, 352 k-points) on 16 vCPUs (Intel Xeon).", "r²SCAN single point with band energies (4 atoms, 3,564 k-points, bands at 333 k-points, spin-polarised): 12 s on 16 vCPUs (Intel Xeon).", "r²SCAN single point with density of states (4 atoms, 2,662 k-points, spin-polarised): 36 s on 4 vCPUs (Intel Xeon).", "r²SCAN+SOC single point with density of states (4 atoms, 2,662 k-points): 29 s on 16 vCPUs (Intel Xeon).", "Together these used 1.7 vCPU-hours."]}}